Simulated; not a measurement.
{"formula": "Na3LiWO5", "space_group": "P-1", "property": "elastic stiffness", "method": {"name": "r²SCAN, from the stresses under strains of about 1% with the atoms relaxed, at 0 K", "program": "dft", "known_error": "In our tests of r²SCAN on semiconductors and insulators without moments, the bulk modulus was typically 6% from the measured one (167 crystals), and the shear modulus 4%, mostly too high (57)."}, "notes": ["The constants are the independent ones, in Voigt's notation, with x along a and y in the plane of a and b.", "The first three moduli are a polycrystal's, as Hill's means of Reuss's and Voigt's bounds, and they give the sound speeds and the Debye temperature. The hydrostatic bulk modulus is a single crystal's, in the limit of zero pressure. The minimum conductivity is Cahill's estimate of what vibrations alone would carry in the same solid fully disordered, at high temperature, and isn't the crystal's.", "An elastically stable crystal can still have unstable vibrations.", "The values leave out spin–orbit coupling.", "The remaining notes are on the crystal's structure and ground state.", "In a wide-gap oxide of Ti, V, Nb, Ta, Mo or W, the gap in r²SCAN is typically 0 to 15% below the measured edge of absorption, by our tests."], "values": {"bulk_modulus_GPa": 68.4, "shear_modulus_GPa": 46.7, "young_modulus_GPa": 114, "poisson_ratio": 0.22, "elastically_stable": true, "elastic_constants_GPa": {"C11": 167, "C12": 43.3, "C13": 37.2, "C22": 164, "C23": 39.8, "C33": 110, "C44": 51.6, "C55": 42.5, "C66": 53.3, "C14": 2.3, "C15": -13.4, "C16": -11.2, "C24": 6.3, "C25": -3.6, "C26": 0.0, "C34": -1.0, "C35": -33.2, "C36": 7.9, "C45": -1.3, "C46": -3.2, "C56": 4.1}, "density_g_per_cm3": 4.98, "hydrostatic_bulk_modulus_GPa": 61.2, "bulk_modulus_bounds_GPa": [61.2, 75.6], "shear_modulus_bounds_GPa": [42.6, 50.8], "universal_anisotropy_index": 1.2, "bulk_over_shear_modulus": 1.47, "young_moduli_along_x_y_z_GPa": [145, 140, 70.5], "linear_compressibilities_along_x_y_z_per_TPa": [3.72, 3.0, 9.6], "longitudinal_sound_speed_km_per_s": 5.12, "transverse_sound_speed_km_per_s": 3.06, "mean_sound_speed_km_per_s": 3.39, "debye_temperature_K": 449, "minimum_lattice_thermal_conductivity_W_per_m_K": 1.2}, "structure": {"cell": {"a": 5.612, "b": 5.996, "c": 7.48, "alpha": 76.5, "beta": 71.82, "gamma": 73.55}, "sites": [["Na", "2i", 0.019, 0.2466, 0.4896], ["Na", "2i", 0.174, 0.0541, 0.1143], ["Na", "2i", 0.2009, 0.5477, 0.0995], ["Li", "2i", 0.3901, 0.8574, 0.6556], ["W", "2i", 0.4007, 0.3392, 0.7077], ["O", "2i", 0.1472, 0.1676, 0.772], ["O", "2i", 0.1518, 0.6201, 0.7749], ["O", "2i", 0.3455, 0.9202, 0.3931], ["O", "2i", 0.3492, 0.4496, 0.4236], ["O", "2i", 0.4879, 0.2686, 0.9325]], "relaxed_in": "r²SCAN", "starting_structure": "a calculated one from the Materials Project"}, "ground_state": {"method": "r²SCAN", "program": "dft", "energy_above_hull_meV_per_atom": 0, "magnetic_order": "none"}, "run_times": {"this_property": ["r²SCAN relaxation in a fixed cell for the elastic constants, 13 runs (20 atoms, 80 k-points): from 14 s to 30 s (both of those: 6 steps) on 16 vCPUs (AMD EPYC), summing to 4.9 min."]}}